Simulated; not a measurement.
{"formula": "SiO2", "space_group": "C2/c", "property": "spin–orbit splittings at the band edges", "method": {"name": "r²SCAN with spin–orbit coupling", "program": "dft", "known_error": "In our tests on 11 semiconductors with no atom heavier than tellurium, r²SCAN's split-off energies were typically 5% under the measured ones (in Carrier and Wei, arXiv:cond-mat/0403409), while its gaps are usually too narrow, and its spin splittings have had only one test against measurement (Sakano et al., arXiv:1205.3005)."}, "notes": ["The bands, and so the gap, were made self-consistent with spin–orbit coupling, with no atom moved.", "The crystal has an inversion, which with time reversal keeps every level twofold, so no band's spins are split.", "Coordinates of k are in the reciprocal axes of the conventional cell.", "The remaining notes are on the crystal's structure and ground state.", "A real form can lie above another if it is made at high pressure or temperature. DFT can also misrank two forms, as r²SCAN puts rutile above anatase, and hcp Co above bcc.", "The gap in r²SCAN is typically 20 to 30% too narrow, by our tests."], "caution": "The crystal's structure or ground state is in some doubt; see the notes after the results.", "structure": {"cell": {"a": 13.871, "b": 4.958, "c": 17.311, "beta": 106.3}, "sites": [["Si", "8f", 0.0203, 0.086, 0.0922], ["Si", "8f", 0.0572, 0.4323, 0.8391], ["Si", "8f", 0.2407, 0.2089, 0.1956], ["O", "4a", 0, 0, 0], ["O", "4e", 0, 0.4567, 0.25], ["O", "8f", 0.0005, 0.1658, 0.6446], ["O", "8f", 0.0537, 0.3337, 0.4031], ["O", "8f", 0.1351, 0.1811, 0.1277], ["O", "8f", 0.1724, 0.3631, 0.846], ["O", "8f", 0.2456, 0.0155, 0.2717]], "relaxed_in": "r²SCAN", "starting_structure": "a measured one from the Crystallography Open Database"}, "values": {"r²SCAN_gap_without_the_coupling_eV": 6.4, "r²SCAN_gap_with_the_coupling_eV": 6.4, "valence_top_at": "zone-boundary point k = (1, 0, 0)", "conduction_bottom_at": "Γ", "valence_spin_splitting_meV": 0, "valence_spin_splitting_coefficient_α_eV_Å": 0, "conduction_spin_splitting_meV": 0, "conduction_spin_splitting_coefficient_α_eV_Å": 0}, "measured": ["Measured on SiO2 (amorphous): band gap 9.1 eV.", "Measured on SiO2 (amorphous): band gap 8.9 eV (approximate).", "Measured on SiO2 (phase not stated): band gap 8.6 eV (bulk)."], "ground_state": {"method": "r²SCAN", "program": "dft", "energy_above_hull_meV_per_atom": 12, "magnetic_order": "none"}, "notes_on_the_results": {"notes": ["Without the coupling, neither edge is a threefold level that lies clear of the other bands, so no split-off energy is given.", "The remaining notes are on the crystal's structure and ground state.", "The crystal's relaxation began in space group P2_1/c with 72 atoms in the primitive cell, and ended within 0.03 Å of the higher symmetry of space group C2/c.", "The crystal lies 12 meV per atom above another structure of this formula, a measured one (COD 9005017) in space group P3_221."]}, "run_times": {"this_property": ["r²SCAN+SOC single point with band energies (36 atoms, 25 k-points, with a search for the band edges over many further k-points): 35 s on 16 vCPUs (Intel Xeon)."]}}